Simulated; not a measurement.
{"property": "formation energy and charge levels of a defect in a 2D semiconductor or insulator", "host": "monolayer MoSi₂N₄ (MoSi₂N₄ type (α₁))", "formula": "MoSi2N4", "defect": "Mg on a site of Si", "symbol": "Mg_Si", "series": ["Atoms on a site of Si, in monolayer MoSi₂N₄, with what is put in changing", "Monolayers with Mg on the site of a cation, with the host changing"], "method": "Plane-wave PAW DFT in our DFT code, on a free-standing monolayer that repeats only in its plane, with no symmetry and no vibrations. r²SCAN+rVV10 made 78 rough relaxations in a cell of 112 sites at one k-point, from different sites, remade bonds, random moves and net spins, and from the lowest neutral shapes among 120 relaxations in the learned potential PET-MAD and in another. r²SCAN+rVV10 relaxed the lowest few at each charge in the main cell of 252 sites at Γ, and HSE06, which has no dispersion here, relaxed the lowest few of those, and each charge's shape at the next. r²SCAN+rVV10 also tried HSE06's lowest. rev-vdW-DF2 relaxed only r²SCAN+rVV10's lowest, or failing that HSE06's. Each of these three functionals has its own lattice, which is held. Forces were brought under 0.025 eV/Å. The charges from −2 to +2 were tried. The screened hybrid is a single point on HSE06's structure. It is r²SCAN with a share of exact exchange that follows the sheet's calculated screening, from 10% at short range to 100% at long range. Spin–orbit coupling is only in the values that name it, which are single points with any moment along the normal. Each listed charge's lowest state in the main cell was tested by our DFT code's search for lower electronic states. A charged cell is corrected to a lone defect by our own form of the dielectric-slab correction (after Komsa and others, Phys. Rev. X 4, 031044), with r²SCAN+rVV10's static polarisabilities and the far atoms' potentials.", "lab_check_and_known_error": "This kind missed its lab check for levels, sites and ionisation energies, and passed it for the type of doping. The levels were measured by tunnelling in Mo and W dichalcogenides on substrates, while these sheets are free, and are themselves uncertain by 0.1 to 0.35 eV. With spin–orbit shifts added, HSE06's one-electron levels missed 21 measured depths by 0.30 eV on average (14% of the gap, against a mark of 10%), mostly by being shallower, and ordered 87% of clearly different pairs rightly. Its charge transition levels missed 12 by 0.29 eV (15%), the screened hybrid's by 0.27 (14%), and both ordered only 55% rightly. HSE06 had the measured type of doping in 24 of 26 cases, and the site, shape or spin in 10 of 14, some of them measured on thicker crystals, and two hosts' ionisation energies missed by 3% on average. Before doubtful measurements were set aside those were 25 of 29, 10 of 15 and, for three hosts, 6%. No formation energy was checked against a measurement. In r²SCAN+rVV10, and mostly in Mo and W dichalcogenides, a cell about twice as large moved formation energies and levels by 0.02 eV on average (under 1% of the mean energy or gap), though a shallow carrier's can move by 0.2. In that functional VASP repeated 49 formation energies to 0.02 eV on average (0.7% of their mean size), and 99 levels to under 0.01 eV (0.3% of the gap). In 59 cases from across this kind, a search with three times the starts found an HSE06 state that was over 0.1 eV lower (4% of a typical gap) at 10 of 195 charges, by up to 0.85 eV, though at none in a Mo or W dichalcogenide.", "definitions": "A defect counts as named while its guests stay near their sites and no other atom leaves its own by most of a bond. Other defects of the same atoms, such as swaps, weren't searched in full. Charge transition levels are thermodynamic, between the lowest shapes and spins found at each charge, and include the weakly screened energy of charging a sheet in vacuum. Of the band gaps, only the screened hybrid's and G₀W₀'s have that energy too, so a level just beyond another method's edge (a negative depth) can be inside a free sheet's gap. The screened hybrid's depths can be a few tenths of an eV too large, as its gap is mostly wider than G₀W₀'s and lacks spin–orbit coupling. A substrate or a dielectric would narrow the gap, and make donors and acceptors shallower. A carrier spreads over the cell if its mean weight on the outer half of the atoms is over 60% of that on all. A charge that is only such a carrier isn't counted, and a method that doesn't hold a charge has no value for its levels. A defect that is positive at mid-gap acts as a donor, and one that is negative as an acceptor, while a neutral one may still be a deep trap. There two charges are given where a level lies within 0.1 eV, and a neutral defect's spread carrier counts as given up. The screening length is 2π times the in-plane polarisability. One-electron levels are Kohn–Sham eigenvalues above that method's valence band, aligned by the far atoms with no charge correction. They're among the ten bands on either side of the last filled one, less those that spread over the cell. Without spin or spin–orbit coupling each holds two electrons. HSE06's solid reservoirs have r²SCAN+rVV10's cells, which are scaled to its own minimum unless they hold layers, chains or molecules. In a limit that is rich in one of the host's elements, the monolayer sets the other's, and no further compound is considered. A method in which the monolayer is unstable against its elements has no such limits. Heights count from the bent sheet, and nearest atoms are in Å from the defect's middle, with z along the normal. Moments are Hirshfeld's. A small v is a vacancy.", "notes": ["Mg_Si(0) is counted, in r²SCAN+rVV10 and the runs that start from it, with another shape. There: One Mg lies 0.35 Å outwards from a site of Si, with 4 N at 1.93 (×3) and 2.16 Å and 6 Si at 2.92 Å.", "Mg_Si(-2) fits the model of its charge poorly, so its correction is less sure.", "In r²SCAN+rVV10 the level to the charge +2 lies well inside the valence band, and isn't listed.", "At the charge +1, r²SCAN+rVV10 didn't hold a further hole at the defect."], "host_values": {"lattice_constants_Å": {"HSE06": [2.883], "r²SCAN+rVV10": [2.89], "rev-vdW-DF2": [2.903]}, "bonds_in_HSE06_Å": {"Si–N": [1.73, 1.74], "Mo–N": [2.07]}, "band_gap_eV": {"HSE06": 2.28, "screened hybrid": 2.85, "r²SCAN+rVV10": 1.9, "rev-vdW-DF2": 1.77, "r²SCAN+rVV10 with spin–orbit coupling": 1.9, "G₀W₀ from r²SCAN, on HSE06's structure": 2.65}, "valence_band_from_the_vacuum_eV": {"HSE06": -5.79, "screened hybrid": -6.03, "r²SCAN+rVV10": -5.47, "rev-vdW-DF2": -5.58, "r²SCAN+rVV10 with spin–orbit coupling": -5.47}, "static_screening_length_in_r²SCAN+rVV10_Å": 49.4, "formation_energy_eV_per_formula_unit": {"HSE06": -7.01, "r²SCAN+rVV10": -7.9, "rev-vdW-DF2": -7.17}}, "formation_energy_when_neutral_eV": {"caution": "Some of these results are doubtful; see the notes after them.", "from hcp Mg and diamond-structure Si": {"HSE06": 3.33, "r²SCAN+rVV10": 2.68, "rev-vdW-DF2": 2.39}, "notes_on_the_results": {"caution": ["The defect overlaps its images, so this value depends on the cell's size. In r²SCAN+rVV10 it moves by +0.15 eV from Γ to the zone's boundary. At the charge 0, r²SCAN+rVV10 has another shape or spin than HSE06, and rev-vdW-DF2 starts from that."]}}, "charge_with_the_Fermi_level_at_mid_gap": {"HSE06": "-1", "screened hybrid": "-1", "r²SCAN+rVV10": "-1", "rev-vdW-DF2": "-1"}, "charges_stable_within_the_gap": {"HSE06": [0, -1, -2], "screened hybrid": [0, -1, -2]}, "charge_transition_levels": [{"transition": "(0/-1)", "caution": "Some of these results are doubtful; see the notes after them.", "from_the_vacuum_eV": {"HSE06": -5.23, "screened hybrid": -5.19, "r²SCAN+rVV10": -5.05, "rev-vdW-DF2": -5.14, "r²SCAN+rVV10 with spin–orbit coupling": -5.05}, "above_the_valence_band_eV": {"HSE06": 0.56, "screened hybrid": 0.84, "r²SCAN+rVV10": 0.42, "rev-vdW-DF2": 0.44, "r²SCAN+rVV10 with spin–orbit coupling": 0.43}, "below_the_conduction_band_eV": {"HSE06": 1.72, "screened hybrid": 2.01, "r²SCAN+rVV10": 1.48, "rev-vdW-DF2": 1.33, "r²SCAN+rVV10 with spin–orbit coupling": 1.47}, "notes_on_the_results": {"caution": ["At the charge 0, r²SCAN+rVV10 has another shape or spin than HSE06, and rev-vdW-DF2 starts from that."]}}, {"transition": "(-1/-2)", "from_the_vacuum_eV": {"HSE06": -4.51, "screened hybrid": -4.45, "r²SCAN+rVV10": -4.3, "rev-vdW-DF2": -4.41, "r²SCAN+rVV10 with spin–orbit coupling": -4.31}, "above_the_valence_band_eV": {"HSE06": 1.28, "screened hybrid": 1.58, "r²SCAN+rVV10": 1.17, "rev-vdW-DF2": 1.17, "r²SCAN+rVV10 with spin–orbit coupling": 1.17}, "below_the_conduction_band_eV": {"HSE06": 1.0, "screened hybrid": 1.27, "r²SCAN+rVV10": 0.74, "rev-vdW-DF2": 0.6, "r²SCAN+rVV10 with spin–orbit coupling": 0.73}}], "agreement_of_the_methods": "HSE06, r²SCAN+rVV10 and rev-vdW-DF2 agree on the sign of the formation energy from the elements, and span 0.94 eV, or 28% of the largest. HSE06, screened hybrid, r²SCAN+rVV10 and rev-vdW-DF2 agree on its charge at mid-gap. From the vacuum, the 4 functionals' (0/-1) levels span 0.18 eV, or 8% of HSE06's gap. From the vacuum, the 4 functionals' (-1/-2) levels span 0.21 eV, or 9% of HSE06's gap.", "states": [{"charge": 0, "method": "HSE06", "net_spin_μB": 0, "structure": "One Mg lies 1.14 Å outwards from a site of Si, with 3 N at 1.94 Å. From it, that site's other neighbours are 1 N at 3.01 Å.", "Bader_charges_e": ["Mg +1.71"], "one_electron_levels_in_the_gap_eV": {"HSE06": ["0.45: empty, 51% on Mo, 44% on N, 5% on Si"], "r²SCAN+rVV10 with spin–orbit coupling": ["0.14 (×2): empty"]}, "nearest_atoms": ["Mg 0.00 0.00 4.13", "N 0.00 0.00 1.12", "N 1.62 -0.93 3.63", "N 0.00 1.87 3.63", "N -1.62 -0.93 3.63", "Si -1.41 2.50 3.01", "Si 1.46 -2.48 3.01", "Si 2.87 -0.03 3.01", "Si 1.41 2.50 3.01", "Si -2.87 -0.03 3.01", "Si -1.46 -2.48 3.01"], "next_states_found": [{"higher_by_eV": {"HSE06": 0.09}, "net_spin_μB": 0, "structure": "One Mg lies 0.41 Å outwards from a site of Si, with 4 N at 1.92 (×3) and 2.23 Å and 6 Si at 2.92 Å."}, {"higher_by_eV": {"HSE06": 0.27}, "net_spin_μB": 2, "structure": "One Mg lies 1.12 Å outwards from a site of Si, with 3 N at 1.94 Å. From it, that site's other neighbours are 1 N at 2.98 Å."}]}, {"charge": -1, "method": "HSE06", "net_spin_μB": 1, "structure": "One Mg lies 0.33 Å outwards from a site of Si, with 4 N at 1.93 (×3) and 2.14 Å and 6 Si at 2.91 Å.", "largest_moments_μB": ["N 0.10", "Mo 0.10", "Mo 0.10", "Mo 0.10"], "Bader_charges_e": ["Mg +1.69"], "one_electron_levels_in_the_gap_eV": {"HSE06": ["0.46: down, empty, 54% on Mo, 40% on N, 5% on Si"], "r²SCAN+rVV10 with spin–orbit coupling": ["0.21: empty"]}, "charge_correction_eV": 1.15, "nearest_atoms": ["Mg 0.00 0.00 3.33", "N 0.00 0.00 1.19", "N 0.00 1.91 3.63", "N 1.66 -0.96 3.63", "N -1.66 -0.96 3.63", "Si -1.42 2.52 3.02", "Si 1.48 -2.49 3.02", "Si 1.42 2.52 3.02", "Si -1.48 -2.49 3.02", "Si 2.90 -0.03 3.02", "Si -2.90 -0.03 3.02"]}, {"charge": -2, "method": "HSE06", "net_spin_μB": 0, "structure": "One Mg lies 0.27 Å outwards from a site of Si, with 4 N at 1.95 (×3) and 2.06 Å and 6 Si at 2.90 Å.", "Bader_charges_e": ["Mg +1.69"], "one_electron_levels_in_the_gap_eV": {"HSE06": ["0.21: filled, 56% on Mo, 37% on N, 6% on Si"], "r²SCAN+rVV10 with spin–orbit coupling": ["0.21 (×2): filled"]}, "charge_correction_eV": 4.52, "nearest_atoms": ["Mg 0.00 0.00 3.27", "N 0.00 0.00 1.21", "N 1.66 -0.95 3.64", "N 0.00 1.91 3.64", "N -1.66 -0.95 3.64", "Si 1.42 2.52 3.02", "Si -1.42 2.52 3.02", "Si 1.48 -2.49 3.02", "Si 2.89 -0.03 3.02", "Si -2.89 -0.03 3.02", "Si -1.48 -2.49 3.02"]}], "run_times": ["r²SCAN+rVV10 single point in our DFT code (112 atoms): 21 s on 4 vCPUs (AMD EPYC).", "r²SCAN+rVV10 rough relaxations of the search, up to eight in turn, in our DFT code, 18 runs (112 atoms): 44 to 1,075 s each on 4 vCPUs (AMD EPYC, Intel Xeon).", "relaxations with a learned potential, and not DFT (112 atoms): 17 s on one shared H100.", "relaxations with the learned potential PET-MAD, and not DFT (112 atoms): 816 s on 16 vCPUs (AMD EPYC).", "r²SCAN+rVV10 single point in our DFT code, 5 runs (252 atoms): 44 to 100 s each on 16 vCPUs (AMD EPYC).", "r²SCAN+rVV10 relaxation in our DFT code, 8 runs (252 atoms): 62 to 268 s each on 16 vCPUs (AMD EPYC, Intel Xeon).", "HSE06 single point in our DFT code (252 atoms): 15 s on one H200.", "HSE06 relaxation in our DFT code (252 atoms): 16 s on one H100.", "HSE06 relaxation in our DFT code, 5 runs (252 atoms): 19 to 37 s each on one H200.", "HSE06 search for a lower electronic state in our DFT code, 2 runs (252 atoms): 73 to 92 s each on one H200.", "HSE06 search for a lower electronic state in our DFT code (252 atoms): 5,377 s on 32 vCPUs (Intel Xeon).", "r²SCAN+rVV10 search for a lower electronic state in our DFT code, 4 runs (252 atoms): 228 to 450 s each on 16 vCPUs (AMD EPYC).", "screened hybrid single point in our DFT code (252 atoms): 31 s on one H200.", "screened hybrid single point with a search for a lower electronic state in our DFT code, 2 runs (252 atoms): 61 to 150 s each on one H200.", "rev-vdW-DF2 single point in our DFT code (252 atoms): 52 s on 16 vCPUs (AMD EPYC).", "rev-vdW-DF2 relaxation with a search for a lower electronic state in our DFT code, 3 runs (252 atoms): 79 to 235 s each on 16 vCPUs (AMD EPYC).", "r²SCAN+rVV10 spin–orbit single point in our DFT code (252 atoms): 25 s on one H200.", "r²SCAN+rVV10 spin–orbit single point with a search for a lower electronic state in our DFT code, 2 runs (252 atoms): 27 to 29 s each on one H200.", "HSE06 search for a lower electronic state in our DFT code (252 atoms): 62 s on one H100.", "r²SCAN+rVV10 spin–orbit single point with a search for a lower electronic state in our DFT code (252 atoms): 59 s on one H100.", "screened hybrid single point with a search for a lower electronic state in our DFT code (252 atoms): 59 s on one H100."]}